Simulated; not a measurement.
{"formula": "FeSe2", "space_group": "Pnnm", "property": "the elastic constants, and the bulk, shear and Young's moduli", "method": {"name": "small strains, starting from the crystal as relaxed in r²SCAN+D3", "program": "our DFT code", "run_in": "r²SCAN+D3", "as_run": ["Our DFT code strained the relaxed crystal, in r²SCAN+D3."], "in_general": "The cell is strained slightly along each independent direction, its atoms are relaxed, and the elastic constants are read from the stresses, in the ground state's own method and magnetic order. The moduli are Hill's means for a dense polycrystal at 0 K. They say how a perfect crystal gives at first, and nothing of when it yields or breaks. Our DFT code, VASP or ABINIT gives the forces and stresses, and our own scripts fit the constants to them. Outside our DFT code they also relax the atoms, and they correct VASP's stress for its cutoff."}, "notes": ["Our DFT code strained the relaxed crystal, in r²SCAN+D3."], "structure": {"cell": {"a": 4.758, "b": 5.731, "c": 3.564}, "sites": [["Fe", "2a", 0, 0, 0], ["Se", "4g", 0.2133, 0.3695, 0]], "relaxed_in": "r²SCAN+D3", "starting_structure": "a measured one from the Crystallography Open Database"}, "values": {"bulk_modulus_in_GPa": 130, "shear_modulus_in_GPa": 106, "Young's_modulus_in_GPa": 250}, "notes_on_the_results": {"notes": ["Elastic constants in GPa (atoms relaxed under strains of about 1%, x along a and y in the plane of a and b): C₁₁ = 256, C₁₂ = 44.2, C₁₃ = 86.1, C₂₂ = 324, C₂₃ = 39.2, C₃₃ = 255, C₄₄ = 80.9, C₅₅ = 115, C₆₆ = 123.", "A polycrystal, by Hill's mean: bulk modulus 130 GPa, shear modulus 106 GPa, Young's modulus 250 GPa, Poisson's ratio 0.18."]}, "run_times": {"this_calculation": ["Our DFT code, r²SCAN+D3 relaxation in a fixed cell for the elastic constants, 6 runs (6 atoms, 480 k-points, 3 steps): 11 to 26 s each on 16 vCPUs, summing to 1.7 min."]}}